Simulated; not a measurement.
{"formula": "C17H17O5P", "space_group": "P2_1", "property": "point defect", "of": {"defect": "Cl on O's site", "site": ["O", "2a", 0.1329, 0.656, 0.6017]}, "method": {"name": "DD-RSH-CAM supercell at one k-point, with the atoms held where r²SCAN+rVV10 left them after a search in PBEsol, and corrected for its size", "program": "VASP 6.6.1, with our DFT code for the band gap and the permittivities, and pydefect 0.10.1 for the correction", "known_error": "Seventeen donors' levels were 0.19 eV from measured ones on average, but the six deeper than 0.1 eV were 0.4 off and the worst 1.7."}, "notes": ["Charges from +1 to −1 were calculated, in a supercell of 160 atoms whose images lie 12.7 Å apart. There, at one mean-value k-point, away from Γ, VASP relaxed eleven defect structures with PBEsol, and then, with r²SCAN+rVV10, the best at each charge that the defect held. A relaxation stops, often at its first step in the second functional, once it is predicted to gain under 4 meV more in the first or 8 meV in the second, and that gain is counted. One that runs out of steps may have up to 50 meV left. The size correction (after Kumagai and Oba) uses a static permittivity of 3.1 to 4.1 by axis. Of three sites it is on the one that is lowest at a charge of +1, by 1.20 and 1.85 eV in PBEsol. Its other charges were started only there, and on another site its levels may differ. Of the five sites that O has, only three were calculated.", "Only the nearest neighbours are listed, so longer bonds may be left out.", "In our tests on nine oxides of Zn, Cd or main-group metals, DD-RSH-CAM's gap was always wider than the measured one, by 0.7 eV on average. So this gap may be too wide, and levels may lie nearer one edge or both than is given.", "The remaining notes are on the crystal's structure and ground state.", "In a crystal of molecules, the gap in r²SCAN+rVV10 was typically 35 to 45% narrower than by G₀W₀ in our tests."], "caution": "Some of these results are doubtful; see the notes after them.", "structure": {"cell": {"a": 10.508, "b": 7.091, "c": 10.513, "beta": 104.83}, "sites": [["C", "2a", -0.0013, 0, 0.1122], ["C", "2a", 0.0893, 0.4295, 0.2957], ["C", "2a", 0.2426, 0.234, 0.8383], ["C", "2a", 0.2674, 0.0178, 0.4404], ["C", "2a", 0.2665, 0.0518, 0.5701], ["C", "2a", 0.2988, 0.7681, 0.0264], ["C", "2a", 0.3022, 0.2576, 0.9821], ["C", "2a", 0.322, 0.7712, 0.902], ["C", "2a", 0.3322, 0.1409, 0.375], ["C", "2a", 0.3343, 0.2075, 0.6367], ["C", "2a", 0.3419, 0.2371, 0.7754], ["C", "2a", 0.3977, 0.2979, 0.4401], ["C", "2a", 0.4007, 0.3296, 0.5709], ["C", "2a", 0.4026, 0.7598, 0.1407], ["C", "2a", 0.4471, 0.2674, 0.9987], ["C", "2a", 0.4514, 0.7712, 0.8886], ["C", "2a", 0.4701, 0.2602, 0.8736], ["H", "2a", 0.0604, 0.5194, 0.9882], ["H", "2a", 0.0443, 0.5762, 0.8186], ["H", "2a", 0.0723, 0.709, 0.5241], ["H", "2a", 0.0752, 0.2955, 0.3402], ["H", "2a", 0.0983, 0.0504, 0.1208], ["H", "2a", 0.1012, 0.5277, 0.6061], ["H", "2a", 0.1402, 0.5265, 0.3726], ["H", "2a", 0.1441, 0.4105, 0.2217], ["H", "2a", 0.1984, 0.7693, 0.0355], ["H", "2a", 0.2155, 0.8958, 0.3904], ["H", "2a", 0.2169, 0.9543, 0.6207], ["H", "2a", 0.2403, 0.7717, 0.8148], ["H", "2a", 0.3296, 0.1178, 0.2725], ["H", "2a", 0.3825, 0.7506, 0.2366], ["H", "2a", 0.4468, 0.3962, 0.3893], ["H", "2a", 0.4506, 0.4524, 0.6213], ["H", "2a", 0.4706, 0.7724, 0.792], ["P", "2a", 0.0723, 0.2145, 0.7632], ["O", "2a", -0.0053, 0.2998, 0.8603], ["O", "2a", 0.0335, 0.2998, 0.6299], ["O", "2a", 0.0416, -0.0014, 0.7686], ["O", "2a", 0.1329, 0.656, 0.6017], ["O", "2a", 0.2458, 0.2683, 0.0695]], "relaxed_in": "r²SCAN+rVV10", "starting_structure": "a measured one from the Crystallography Open Database"}, "values": {"host_band_gap_eV": 4.44, "stable_charges": [1, 0], "further_charges_may_be_stable": true, "transition_levels": [{"charges": "+1/0", "above_valence_band_eV": null, "below_conduction_band_eV": null}]}, "ground_state": {"method": "r²SCAN+rVV10", "program": "our DFT code", "energy_above_hull_meV_per_atom": 202, "magnetic_order": "none"}, "notes_on_the_results": {"notes": ["VASP then ran DD-RSH-CAM on two of the defect's structures and on the perfect cell, with the atoms held. Those are the states that were stable in r²SCAN or might become so, and the hybrid hasn't tested any other charge. The valence-band top is the perfect cell's highest level, moved by r²SCAN's step from its k-point to the true top, and the gap of 4.4 eV is DD-RSH-CAM's by our DFT code. DD-RSH-CAM's share of exact exchange falls from 100% at short range to 35% at long range, which is the inverse of the crystal's electronic permittivity, and is half way between at 0.4 Å.", "A carrier that is widely spread in r²SCAN isn't shown to be localised in the hybrid. In so small a cell its exchange with itself and the size correction then make its level too deep, so that isn't settled.", "As the Fermi level rises through the gap, the defect's charge goes from +1 to 0. (+1/0) isn't settled, and came out 3.35 eV above the valence-band top and 1.09 eV below the conduction-band bottom. No negative state was found to be stable in the gap.", "Counting from the valence-band top, the study from r²SCAN+rVV10's energies, in HSE06's gap of 2.9 eV, has (+1/0) not settled.", "At a charge of +1, it has 2 H at 1.79 Å, where O had 2 H at 0.97 Å, and lies 0.3 Å off the site, and 2 H atoms have moved 0.8 Å away from the defect's site. At a charge of 0, with one unpaired electron and 39% of the atoms' spin on one C and one O, it has 2 H at 1.74 Å, where O had 2 H at 0.97 Å, and lies 0.4 Å off the site, and 2 H atoms have moved 0.7 to 0.8 Å away from the defect's site.", "At a charge of 0, DD-RSH-CAM leaves a force of 3.1 eV/Å, net of any in the perfect cell, on an atom, so that state might gain up to some tenths of an eV by relaxing.", "At a charge of −1 the extra electrons spread widely from each of the search's usual starting structures that settled in PBEsol, whose conduction band lies too low. A DX centre isn't ruled out.", "The remaining notes are on the crystal's structure and ground state.", "Its volume ends 8% smaller than in the measured structure from which it began. The calculation leaves out thermal and zero-point expansion."]}, "run_times": {"this_property": ["Our DFT code, r²SCAN DFPT permittivity and Born charges with their ground state (80 atoms, 24 k-points, further k-points of its own for the field's response): 59 s on 16 vCPUs (Intel Xeon).", "Our DFT code, RPA@r²SCAN dielectric matrix at one q-point with its ground state (80 atoms, 2 k-points, 3,159 empty bands, 100 eV screening cutoff): 4.3 min on 16 vCPUs (Intel Xeon).", "Our DFT code, DD-RSH-CAM single point (80 atoms, 18 k-points): 7.6 min on 32 vCPUs (Intel Xeon).", "Our DFT code, DD-RSH-CAM's screened stand-in single point with band energies (80 atoms, 18 k-points, bands at 3 k-points): 8.3 min on 32 vCPUs (Intel Xeon).", "Our DFT code, r²SCAN single point, 2 runs (80 atoms): 11 s (18 k-points) and 44 s (54 k-points) on 16 vCPUs.", "Our DFT code, r²SCAN single point with band energies, 3 runs (80 atoms): from 24 s (24 k-points, bands at 4 k-points) to 85 s (18 k-points, bands at 31 k-points) on 16 vCPUs (Intel Xeon), summing to 2.9 min.", "Our DFT code, HSE06 single point with band energies (80 atoms, 18 k-points, bands at 3 k-points): 5.3 min on 32 vCPUs (Intel Xeon).", "Our DFT code, r²SCAN DFPT Γ-point phonons, permittivity and Born charges with their ground state (80 atoms, 24 k-points, further k-points of its own for the field's response): 15 min on 16 vCPUs (Intel Xeon).", "pydefect, finite-size charge corrections, 11 runs: 1 to 2 s each on 4 vCPUs (AMD EPYC), summing to 14 s.", "Its runs, timed or not, include those on the perfect crystal, and the semilocal search for the defect's structures."]}}